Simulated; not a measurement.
{"formula": "C13H22O", "space_group": "P2_1", "property": "spin–orbit splittings at the band edges", "method": {"name": "r²SCAN with spin–orbit coupling", "program": "dft", "known_error": "In our tests on 11 semiconductors with no atom heavier than tellurium, r²SCAN's split-off energies were typically 5% under the measured ones (in Carrier and Wei, arXiv:cond-mat/0403409), while its gaps are usually too narrow, and its spin splittings have had only one test against measurement (Sakano et al., arXiv:1205.3005)."}, "notes": ["The bands, and so the gap, were made self-consistent with spin–orbit coupling, with no atom moved.", "Coordinates of k are in the reciprocal axes of the conventional cell.", "The remaining notes are on the crystal's structure and ground state.", "In a crystal of molecules, the gap in r²SCAN+rVV10 was typically 35 to 45% narrower than by G₀W₀ in our tests."], "values": {"r²SCAN_gap_without_the_coupling_eV": 4.03, "r²SCAN_gap_with_the_coupling_eV": 4.03, "valence_top_at": "near k = (0.42, 0, −0.25)", "conduction_bottom_at": "zone-boundary point k = (0.5, 0, 0)", "valence_spin_splitting_meV": 0, "conduction_spin_splitting_meV": 0, "conduction_spin_splitting_coefficient_α_eV_Å": "under 0.05"}, "structure": {"cell": {"a": 7.165, "b": 6.105, "c": 13.088, "beta": 104.73}, "sites": [["C", "2a", 0.0114, 0, 0.2902], ["C", "2a", 0.0002, 0.0613, 0.859], ["C", "2a", 0.0575, 0.7566, 0.3125], ["C", "2a", 0.0915, 0.115, 0.7662], ["C", "2a", 0.0744, 0.7051, 0.4286], ["C", "2a", 0.1994, 0.6739, 0.1673], ["C", "2a", 0.2461, 0.683, 0.2875], ["C", "2a", 0.2529, 0.8133, 0.501], ["C", "2a", 0.2869, 0.5491, 0.002], ["C", "2a", 0.3535, 0.5635, 0.1221], ["C", "2a", 0.4171, 0.3392, 0.1703], ["C", "2a", 0.4215, 0.8106, 0.3479], ["C", "2a", 0.4371, 0.8041, 0.4652], ["H", "2a", 0.0041, 0.5401, 0.7928], ["H", "2a", -0.0192, 0.8844, 0.8638], ["H", "2a", 0.0547, 0.2585, 0.5479], ["H", "2a", 0.1208, 0.9641, 0.7279], ["H", "2a", 0.0915, 0.1121, 0.9355], ["H", "2a", 0.1203, 0.1092, 0.3379], ["H", "2a", 0.0864, 0.5275, 0.4394], ["H", "2a", 0.1266, 0.5377, 0.6922], ["H", "2a", 0.1573, 0.448, 0.9775], ["H", "2a", 0.1828, 0.8419, 0.136], ["H", "2a", 0.2286, 0.2016, 0.7931], ["H", "2a", 0.2277, 0.9897, 0.5069], ["H", "2a", 0.2974, 0.2222, 0.1535], ["H", "2a", 0.2525, 0.7112, 0.9668], ["H", "2a", 0.2665, 0.5129, 0.3154], ["H", "2a", 0.2838, 0.7491, 0.5815], ["H", "2a", 0.398, 0.476, 0.9689], ["H", "2a", 0.4098, 0.9843, 0.325], ["H", "2a", 0.4736, 0.3474, 0.256], ["H", "2a", 0.4429, 0.2493, 0.6651], ["H", "2a", 0.4804, 0.671, 0.1417], ["H", "2a", 0.5303, 0.2723, 0.1372], ["O", "2a", 0.4058, 0.3033, 0.4705]], "relaxed_in": "r²SCAN+rVV10", "starting_structure": "a measured one from the Crystallography Open Database"}, "ground_state": {"method": "r²SCAN+rVV10", "program": "dft", "energy_above_hull_meV_per_atom": 78, "magnetic_order": "none"}, "notes_on_the_results": {"notes": ["Without the coupling, neither edge is a threefold level that lies clear of the other bands, so no split-off energy is given.", "Spins at the valence edge: the band's two branches lie within 1 meV of each other. The edge lies 0.128 Å⁻¹ from the zone-boundary point k = (0.5, 0, −0.5), where time reversal makes them meet, and 2.9 meV higher than the band there. That is more than the splitting, so the edge has been moved by something else, and no linear coefficient describes it.", "Spins at the conduction edge: the band's two branches lie within 1 meV of each other. Near the zone-boundary point k = (0.5, 0, 0) they have no splitting that is linear in k, or one with a coefficient under 0.05 eV Å.", "The remaining notes are on the crystal's structure and ground state.", "Its volume ends 9% smaller than in the measured structure from which it began. The calculation leaves out thermal and zero-point expansion."]}, "run_times": {"this_property": ["r²SCAN single point, 2 runs (72 atoms): 8 s (18 k-points) and 21 s (72 k-points) on 16 vCPUs.", "r²SCAN single point with band energies, 3 runs (72 atoms, 18 k-points): from 13 s (bands at 10 k-points) to 47 s (bands at 70 k-points) on 16 vCPUs, summing to 74 s.", "r²SCAN+SOC single point with band energies (72 atoms, 18 k-points, with a search for the band edges over many further k-points): 2.1 min on 16 vCPUs (Intel Xeon).", "Together these used 61 vCPU-minutes."]}}